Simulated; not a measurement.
{"formula": "Ti3NiPd2", "space_group": "Cmmm", "property": "Bader charges", "method": {"name": "r²SCAN, with Bader's analysis of the density", "program": "our DFT code", "known_error": "In our tests on over 100 crystals, our DFT code's and VASP's mean charges of an element differed by 0.01 e in the median, and by about 0.3 e at most, in perchlorates, where our DFT code's match a calculation with all the electrons."}, "notes": ["Sites are numbered by element in the order of the structure's list, and are given only where an element's atoms differ by 0.05 e or more.", "A Bader charge is not an oxidation state: in a salt it's usually smaller, and in an alloy it also counts how the atoms share the space.", "Our own script averages the atoms' charges, and gives any maximum of the density on a bond between two like atoms of a non-metal or metalloid to those atoms.", "Electrons between the atoms, as in an electride, count as an atom's unless the density has a maximum there.", "The remaining notes are on the crystal's structure and ground state.", "r²SCAN can give a metal moments that are too large, or that the real one lacks, and can choose the wrong order."], "caution": "The crystal's structure or ground state is in some doubt; see the notes after the results.", "structure": {"cell": {"a": 3.966, "b": 11.933, "c": 7.48}, "sites": [["Ti", "4k", 0, 0, 0.2451], ["Ti", "8n", 0, 0.3299, 0.236], ["Ni", "4i", 0, 0.1677, 0], ["Pd", "2b", 0.5, 0, 0], ["Pd", "2c", 0.5, 0, 0.5], ["Pd", "4j", 0, 0.1669, 0.5]], "relaxed_in": "r²SCAN", "starting_structure": "a calculated one from the Alexandria database"}, "values": {"mean_charges_e": {"Ti": 1.24, "Ni": -1.16, "Pd": -1.28}, "charges_of_unlike_sites_e": {"Pd1": -1.51, "Pd2": -1.19, "Pd3": -1.2}, "mean_basin_volumes_Å3": {"Ti": 10.7, "Ni": 16.6, "Pd": 19.9}}, "ground_state": {"method": "r²SCAN", "program": "our DFT code", "energy_above_hull_meV_per_atom": 50, "magnetic_order": "antiferromagnetic", "kind_of_order_is_decided_in_this_method": false}, "notes_on_the_results": {"notes": ["The remaining notes are on the crystal's structure and ground state.", "The magnetic order is undecided, since the lowest states are too close to rank with confidence."]}, "run_times": {"this_property": ["Our DFT code, r²SCAN single point with Bader charges (12 atoms, 540 k-points, spin-polarised): 78 s on 16 vCPUs (AMD EPYC)."]}}